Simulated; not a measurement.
{"formula": "TlHgCl3", "space_group": "Pnma", "property": "relaxed structure and ground state", "method": {"name": "rVV10", "program": "VASP 6.6.1", "in_general": "The crystal is relaxed with density functional theory in VASP, a plane-wave PAW code, using rVV10, a nonlocal van der Waals functional, with spin. DFT starts from a learned potential's guess (PET-MAD or PET-OMat) where that lies near the starting structure, and from the starting structure too where the guess goes far. A few collinear magnetic orders are tried wherever a moment survives, and the relaxation keeps the starting symmetry unless such an order lowers it. All this is at 0 K, for perfectly ordered crystals, without zero-point energy, spin–orbit coupling or a Hubbard U. VASP gives the energies, forces and stresses, and our own optimiser moves the atoms and the cell, with the stress corrected for the finite cutoff.", "caveats": ["Spin–orbit coupling, which is left out, may narrow this gap. In our tests on 202 insulators with thallium, pooled over methods from PBE and r²SCAN to hybrids and G₀W₀, it took 0.15 eV off the gap in the median, and up to 1.0."]}, "structure": {"cell": {"a": 8.974, "b": 4.268, "c": 14.352}, "sites": [["Tl", "4c", 0.0644, 0.25, 0.1732], ["Hg", "4c", 0.3266, 0.25, 0.9473], ["Cl", "4c", 0.2143, 0.25, 0.7868], ["Cl", "4c", 0.3448, 0.25, 0.5117], ["Cl", "4c", 0.463, 0.25, 0.1054]], "relaxed_in": "rVV10", "starting_structure": "a calculated one from the Materials Project", "before_relaxation": {"space_group": "Pnma", "cell": {"a": 9.248, "b": 4.37, "c": 14.073}, "sites": [["Tl", "4c", 0.048, 0.25, 0.1662], ["Hg", "4c", 0.3273, 0.25, 0.9534], ["Cl", "4c", 0.2277, 0.25, 0.7953], ["Cl", "4c", 0.3445, 0.25, 0.5162], ["Cl", "4c", 0.4571, 0.25, 0.1034]]}}, "values": {"volume_Å3_per_atom": 27.48, "density_g_per_cm3": 6.18, "formation_energy_eV_per_atom": -0.942, "band_gap_eV": 2.08, "least_direct_gap_eV": 2.08, "magnetic_order": "none"}, "notes_on_the_results": {"notes": ["Relaxed TlHgCl₃: space group Pnma, 20 atoms in the primitive cell, 27.48 Å³ per atom, 6.18 g/cm³", "Neighbours: Tl has 9 Cl at 3.25 to 3.71 Å. Hg has 6 Cl at 2.51 to 2.95 Å [HgCl₆ octahedron, uneven bonds, angles 83 to 100°]. Cl1 has 1 Hg at 2.51 Å and 4 Tl at 3.34 Å. Cl2 has 2 Hg at 2.79 Å (100° apart) and 3 Tl (2 at 3.25 and 1 at 3.31 Å). Cl3 has 3 Hg (1 at 2.58 and 2 at 2.95 Å) and 2 Tl at 3.31 and 3.71 Å.", "Formation energy: −0.942 eV per atom, from hcp Tl (space group P6_3/mmc), bcc Hg (space group Im-3m; rVV10 puts this form 18 meV per atom lower than α-Hg) and Cl₂ molecules.", "Magnetism: no moments survive from a start with parallel spins.", "Band gap (rVV10): 2.08 eV, direct, at the zone-boundary point k = (0, 0, 0.5). Spin–orbit coupling, which is left out, may narrow this gap. In our tests on 202 insulators with thallium, pooled over methods from PBE and r²SCAN to hybrids and G₀W₀, it took 0.15 eV off the gap in the median, and up to 1.0. Here k is in the reciprocal axes of the conventional cell."]}, "run_times": {"this_calculation": ["VASP, rVV10 single point (20 atoms, 8 k-points, spin-polarised, light settings): 1.7 min on 32 vCPUs (AMD EPYC).", "The learned potential PET-OMat, finite-difference Hessian to precondition DFT's relaxation, 2 runs (20 atoms): 12 to 13 s each on 4 vCPUs (AMD EPYC).", "VASP, rVV10 relaxation, 2 runs (20 atoms): 6.4 min (48 k-points, 3 steps) and 8.2 min (8 k-points, 8 steps) on 32 vCPUs (AMD EPYC).", "VASP, rVV10 single point with band energies (20 atoms, 16 k-points, bands at 95 k-points): 6.5 min on 32 vCPUs (AMD EPYC).", "Together these used 12 vCPU-hours."]}}